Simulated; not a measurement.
{"formula": "CaMgAu4Zn2", "space_group": "R-3m", "property": "Mössbauer parameters", "of": {"nucleus": "197Au"}, "method": {"name": "r²SCAN", "program": "dft", "known_error": "Those of linear gold(I) were 11 to 38% too small, and those of square-planar gold(III) up to 1.9 mm/s off, most of all where the measured one is near zero."}, "notes": ["Spin–orbit coupling is left out, which can move the gradients at and beside Au. In our tests it moved some heavy elements' by next to nothing, and Bi's in Bi₂Se₃ by over half.", "The line was fitted to shifts from −1.47 to +2.45 mm/s, so one outside that range may be further off."], "caution": "Some of these results are doubtful; see the notes after them.", "values": {"sites": {"Au1": {"isomer_shift_mm_per_s": null, "quadrupole_splitting_mm_per_s": 0.48, "Vzz_1e21_V_per_m2": 4.48, "asymmetry": 0, "Vzz_axis": "along c (towards a neighbouring Zn)"}, "Au2": {"isomer_shift_mm_per_s": null, "quadrupole_splitting_mm_per_s": 1.65, "Vzz_1e21_V_per_m2": 15.5, "asymmetry": 0, "Vzz_axis": "along c (towards a neighbouring Mg)"}}}, "structure": {"cell": {"a": 4.489, "c": 25.631}, "sites": [["Ca", "3a", 0, 0, 0], ["Mg", "3b", 0, 0, 0.5], ["Au", "6c", 0, 0, 0.1275], ["Au", "6c", 0, 0, 0.3968], ["Zn", "6c", 0, 0, 0.2427]], "relaxed_in": "r²SCAN", "starting_structure": "a calculated one from the Alexandria database"}, "ground_state": {"method": "r²SCAN", "program": "dft", "energy_above_hull_meV_per_atom": 69, "magnetic_order": "none"}, "notes_on_the_results": {"notes": ["The parameters are for atoms at rest. Velocities are for the γ ray of 77.3 keV. The splitting has the sign of eQVzz, for the ground level's tabulated quadrupole moment Q of +547 mb (Stone, IAEA, INDC(NDS)-0833, 2021). A site's number counts its element's sites in the structure's order.", "At Au1 the isomer shift comes out as +3.30 mm/s.", "At Au1, a coarser mesh of k-points changes the quadrupole splitting by 0.03 mm/s.", "At Au2 the isomer shift comes out as +5.21 mm/s.", "By Löwdin's projections in the DFT code, Au1's d orbitals hold 9.81 electrons, and dxy + dx²−y² − (dxz + dyz)/2 − dz² is 0.00, with z along the axis of Vzz; Au2's d orbitals hold 9.76 electrons, and dxy + dx²−y² − (dxz + dyz)/2 − dz² is −0.02, with z along the axis of Vzz. These counts move charge from anions to cations, so they compare only between sites with like neighbours, and to about 0.03 electron. A positive imbalance makes Vzz more positive, but uneven p orbitals, which aren't counted, often outweigh it.", "The isomer shift is against a source in Pt, from the density at the nucleus by a straight line that is fitted to the measured shifts of 12 sites. It misses those by nearly a fifth of their range, so the shift isn't given as a value."]}, "run_times": {"this_property": ["r²SCAN single point with electric field gradients (8 atoms, 2,916 k-points): 96 s on 4 vCPUs (Intel Xeon).", "r²SCAN single point with electric field gradients on a coarser k-mesh as a check (8 atoms, 1,372 k-points): 27 s on 4 vCPUs (Intel Xeon).", "r²SCAN single point (8 atoms, 722 k-points): 29 s on 4 vCPUs (AMD EPYC).", "Together these used 10 vCPU-minutes."]}}